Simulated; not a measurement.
{"formula": "CsAuI2Br", "space_group": "I4/mmm", "property": "effective masses", "method": {"name": "r²SCAN+rVV10 without spin–orbit coupling or phonons, as the bare bands' conductivity masses, averaged over each edge's carriers at 300 K", "program": "The DFT code and BoltzTraP2 26.3.1", "known_error": "We have no test on the edges of a gap that may lie between d levels, whose masses depend strongly on the functional."}, "notes": ["A carrier's mass is the harmonic mean over directions.", "The distance to the next band is the least at one k-point, among the states within 0.1 eV of the edge.", "Spin–orbit coupling on its heavy atoms can change the masses markedly.", "Values are capped at 50 mₑ. A heavier mass is only rough, and the interpolation's noise can make it far too light.", "Coordinates of k are in the reciprocal axes of the conventional cell."], "caution": "The crystal's structure or ground state is in some doubt; see the notes after the results.", "values": {"electron_mass_mₑ": 0.19, "electron_masses_by_direction_mₑ": {"in the ab plane": 0.13, "along c": "over 50"}, "electron_density_of_states_mass_mₑ": 1.4, "effective_density_of_conduction_states_at_300_K_per_cm3": 4e+19, "conduction_bottom_at": "near k = (0.49, 0, 0.08)", "distance_to_the_next_conduction_band_eV": 2.01, "hole_mass_mₑ": 0.19, "hole_masses_by_direction_mₑ": {"in the ab plane": 0.13, "along c": 1.8}, "hole_density_of_states_mass_mₑ": 0.84, "effective_density_of_valence_states_at_300_K_per_cm3": 1.9e+19, "valence_top_at": "near k = (0.42, 0, 0.02)", "distance_to_the_next_valence_band_eV": 0.47}, "structure": {"cell": {"a": 8.154, "c": 11.45}, "sites": [["Cs", "4d", 0, 0.5, 0.25], ["Au", "2a", 0, 0, 0], ["Au", "2b", 0, 0, 0.5], ["I", "8h", 0.2324, 0.2324, 0], ["Br", "4e", 0, 0, 0.2854]], "relaxed_in": "r²SCAN+rVV10", "starting_structure": "a calculated one, made by putting other elements into a structure from the Materials Project or the Crystallography Open Database and relaxing it with the learned potential PET-OMat"}, "ground_state": {"method": "r²SCAN+rVV10", "program": "dft", "energy_above_hull_meV_per_atom": 0, "magnetic_order": "none"}, "notes_on_the_results": {"notes": ["Electrons, whose edge lies at a point near k = (0.49, 0, 0.08): 0.13 mₑ in the ab plane and 190 along c, with a harmonic mean of 0.19. Their density-of-states mass, with all bands and valleys, is 1.37 mₑ. At the edge's own wavevector, the next band lies 2.36 eV higher. Among the states within 0.1 eV of the edge, that vertical distance falls to about 2.01 eV.", "The remaining notes are on the crystal's structure and ground state.", "In our tests on compounds of Rh, Ir, Pd, Pt or Au with oxygen or a halogen, so narrow a gap in r²SCAN+rVV10 was typically 45 to 65% narrower than HSE06's, which may itself be too wide."]}, "run_times": {"this_property": ["r²SCAN+rVV10 single point with band energies, 2 runs (10 atoms, 75 k-points): 19 s (bands at 2 k-points) and 38 s (bands at 18 k-points) on 4 vCPUs (Intel Xeon).", "r²SCAN+rVV10 single point with band energies, 5 runs (10 atoms, 75 k-points): from 10 s (bands at 108 k-points) to 29 s (bands at 320 k-points) on 16 vCPUs (AMD EPYC), summing to 1.7 min.", "BoltzTraP2, band interpolation and Boltzmann transport (10 atoms, 2 bands, 606 irreducible k-points): 10 s on 4 vCPUs (AMD EPYC).", "Together these used 32 vCPU-minutes."]}}